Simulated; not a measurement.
{"formula": "C18H10N4O4Zn", "space_group": "P-1", "property": "one free layer's structure and bands, and the energy to peel it off the crystal", "method": {"name": "r²SCAN+rVV10, with HSE06 for the gap that is marked so", "program": "dft", "known_error": "In our tests its exfoliation energies lay within the wide scatter of measurements for three crystals and 35% under the one measurement for a fourth, the gaps of 11 monolayers were on average a fifth narrower than tunnelling spectra give on a substrate (which itself narrows them), and the ionisation energies of three dichalcogenides were within 0.15 eV of the usual values on a substrate, so that with the narrow gaps their affinities came out 0.4 to 0.6 eV too large, while wide-gap BN's ionisation energy was 1.5 eV too small. Those tests were all without HSE06."}, "notes": ["Energies are for each Å² that the layer has in the crystal.", "Here k is in the reciprocal vectors of the layer's cell.", "The layer's values leave out spin–orbit coupling.", "The shortest contact between the crystal's layers is H–H.", "The layer was relaxed with about 14 Å of vacuum between its images, keeping its symmetry, and wasn't tested for distortions or unstable vibrations. Its cell is converged to about 0.3% by its stress, with any steps made between relaxations in fixed cells.", "The space group and the ground state are the bulk crystal's, as are the sizes of the errors in the later notes, though their warnings about the method hold for the layer too.", "The remaining notes are on the crystal's structure and ground state.", "The gap in r²SCAN+rVV10 is typically 20 to 30% too narrow, by our tests."], "caution": "Some of these results are doubtful; see the notes after them.", "structure": {"free_layer": {"layer_group_in_its_standard_setting": "p-1", "cell": {"a": 6.532, "b": 8.087, "gamma": 93.35}, "columns": ["element", "x", "y", "height_Å"], "atoms": [["Zn", 0.6603, 0.0412, -1.291], ["Zn", 0.3397, 0.9588, 1.291], ["C", 0.6287, 0.9661, -8.796], ["C", 0.8032, 0.8755, -8.643], ["C", 0.6108, 0.9998, -6.546], ["C", 0.7878, 0.9083, -6.391], ["C", 0.3317, 0.1525, -5.474], ["C", 0.5096, 0.0641, -5.384], ["C", 0.871, 0.8812, -5.073], ["C", 0.0449, 0.7908, -4.856], ["C", 0.241, 0.2057, -4.321], ["C", 0.5912, 0.0369, -4.11], ["C", 0.7762, 0.9486, -3.957], ["C", 0.1174, 0.7744, -3.574], ["C", 0.3291, 0.169, -3.091], ["C", 0.0163, 0.8498, -2.521], ["C", 0.9096, 0.3305, -1.274], ["C", 0.0155, 0.4778, -0.633], ["C", 0.5449, 0.7225, -0.632], ["C", 0.4802, 0.4244, -0.245], ["C", 0.5198, 0.5756, 0.245], ["C", 0.4551, 0.2775, 0.632], ["C", 0.9845, 0.5222, 0.633], ["C", 0.0904, 0.6695, 1.274], ["C", 0.9837, 0.1502, 2.521], ["C", 0.6709, 0.831, 3.091], ["C", 0.8826, 0.2256, 3.574], ["C", 0.2238, 0.0514, 3.957], ["C", 0.4088, 0.9631, 4.11], ["C", 0.759, 0.7943, 4.321], ["C", 0.9551, 0.2092, 4.856], ["C", 0.129, 0.1188, 5.073], ["C", 0.4904, 0.9359, 5.384], ["C", 0.6683, 0.8475, 5.474], ["C", 0.2122, 0.0917, 6.391], ["C", 0.3892, 0.0002, 6.546], ["C", 0.1968, 0.1245, 8.643], ["C", 0.3713, 0.0339, 8.796], ["O", 0.8981, 0.3244, -2.509], ["O", 0.5102, 0.7154, -1.84], ["O", 0.8316, 0.2176, -0.475], ["O", 0.607, 0.8593, -0.012], ["O", 0.393, 0.1407, 0.012], ["O", 0.1684, 0.7824, 0.475], ["O", 0.4898, 0.2846, 1.84], ["O", 0.1019, 0.6756, 2.509], ["N", 0.5329, 0.0278, -7.763], ["N", 0.8826, 0.8466, -7.457], ["N", 0.5003, 0.0892, -2.99], ["N", 0.8503, 0.9336, -2.712], ["N", 0.1497, 0.0664, 2.712], ["N", 0.4997, 0.9108, 2.99], ["N", 0.1174, 0.1534, 7.457], ["N", 0.4671, 0.9722, 7.763], ["H", 0.5665, 0.9887, -9.782], ["H", 0.8794, 0.8259, -9.508], ["H", 0.2683, 0.1751, -6.453], ["H", 0.119, 0.7368, -5.705], ["H", 0.1021, 0.2724, -4.315], ["H", 0.2522, 0.7077, -3.348], ["H", 0.2594, 0.2035, -2.157], ["H", 0.0704, 0.8404, -1.497], ["H", 0.4676, 0.4073, -1.318], ["H", 0.1154, 0.554, -1.278], ["H", 0.8846, 0.446, 1.278], ["H", 0.5324, 0.5927, 1.318], ["H", 0.9296, 0.1596, 1.497], ["H", 0.7406, 0.7965, 2.157], ["H", 0.7478, 0.2923, 3.348], ["H", 0.8979, 0.7276, 4.315], ["H", 0.881, 0.2632, 5.705], ["H", 0.7317, 0.8249, 6.453], ["H", 0.1206, 0.1741, 9.508], ["H", 0.4335, 0.0114, 9.782]], "relaxed_in": "r²SCAN+rVV10"}, "bulk_crystal": {"cell": {"a": 6.723, "b": 8.158, "c": 14.003, "alpha": 103.33, "beta": 97.67, "gamma": 95.42}, "sites": [["Zn", "2i", 0.1216, 0.5028, 0.403], ["C", "2i", 0.0048, 0.5962, 0.8065], ["C", "2i", 0.024, 0.0834, 0.518], ["C", "2i", 0.0232, 0.2022, 0.4525], ["C", "2i", 0.0392, 0.7175, 0.9868], ["C", "2i", 0.0765, 0.8294, 0.1533], ["C", "2i", 0.099, 0.0929, 0.8607], ["C", "2i", 0.1125, 0.6175, 0.9023], ["C", "2i", 0.1382, 0.2053, 0.0273], ["C", "2i", 0.1786, 0.327, 0.2078], ["C", "2i", 0.2371, 0.4351, 0.736], ["C", "2i", 0.2486, 0.2268, 0.1265], ["C", "2i", 0.2879, 0.5391, 0.9124], ["C", "2i", 0.3504, 0.4461, 0.829], ["C", "2i", 0.3901, 0.7866, 0.4066], ["C", "2i", 0.4222, 0.1492, 0.1462], ["C", "2i", 0.4391, 0.2813, 0.3193], ["C", "2i", 0.4835, 0.8236, 0.7569], ["C", "2i", 0.506, 0.9566, 0.4541], ["O", "2i", 0.0405, 0.8458, 0.6373], ["O", "2i", 0.0969, 0.3593, 0.4978], ["O", "2i", 0.3113, 0.7065, 0.4649], ["O", "2i", 0.3713, 0.733, 0.3151], ["N", "2i", 0.0687, 0.5067, 0.7251], ["N", "2i", 0.1453, 0.7352, 0.0778], ["N", "2i", 0.2062, 0.1094, 0.9495], ["N", "2i", 0.2746, 0.3539, 0.3017], ["H", "2i", 0.0651, 0.1353, 0.5976], ["H", "2i", 0.1483, 0.0153, 0.7966], ["H", "2i", 0.162, 0.8437, 0.2269], ["H", "2i", 0.2849, 0.3684, 0.6684], ["H", "2i", 0.3702, 0.5558, 0.9866], ["H", "2i", 0.3485, 0.8784, 0.7371], ["H", "2i", 0.4035, -0.0118, 0.5919], ["H", "2i", 0.4795, 0.0691, 0.0856], ["H", "2i", 0.4854, 0.3832, 0.8323], ["H", "2i", 0.5119, 0.3054, 0.3962]], "relaxed_in": "r²SCAN+rVV10", "starting_structure": "a measured one from the Crystallography Open Database"}}, "values": {"exfoliation_energy_meV_per_Å2": 32.1, "exfoliation_energy_meV_per_atom": 24, "layer_band_gap_eV": 2.16, "layer_gap_is_direct": null, "layer_least_direct_gap_eV": 2.16, "layer_least_direct_gap_at": "k = (0.5, −0.5)", "layer_band_gap_hse06_eV": 3.19, "layer_ionisation_energy_eV": 4.6, "layer_electron_affinity_eV": 2.44, "layer_magnetic_order": "none", "layer_thickness_between_outermost_nuclei_Å": 19.56, "layer_strain_when_freed_percent": {"least": -3.7, "greatest": 0.3}, "layer_spacing_in_the_crystal_Å": 13.45, "shortest_contact_between_layers_Å": 1.98}, "ground_state": {"method": "r²SCAN+rVV10", "program": "dft", "energy_above_hull_meV_per_atom": 223, "magnetic_order": "none"}, "notes_on_the_results": {"notes": ["The layer's gap comes out indirect, with its valence top at k = (0.5, −0.5) and its conduction bottom at k = (0.5, 0), but by under 0.1 eV, too little for the method to settle.", "In HSE06, by the DFT code, at the same positions and without spin–orbit coupling, the layer's gap is 3.19 eV, direct or nearly so. The crystal's gap in HSE06 is 3.67 eV."]}, "run_times": {"this_property": ["r²SCAN+rVV10 single point, 5 runs (74 atoms): from 15 s (24 k-points) to 25 s (12 k-points, cell with vacuum) on 16 vCPUs (AMD EPYC), summing to 91 s.", "r²SCAN+rVV10 relaxation in a fixed cell, 7 runs (74 atoms, 12 k-points, cell with vacuum): from 50 s (11 steps) to 2.2 min (23 steps) on 16 vCPUs (AMD EPYC), summing to 11 min.", "r²SCAN+rVV10 single point with band energies, 2 runs (74 atoms, 12 k-points, cell with vacuum): 40 s (bands at 35 k-points) and 53 s (bands at 28 k-points) on 16 vCPUs (AMD EPYC).", "HSE06 single point with band energies, 2 runs (74 atoms): 36 s (12 k-points, bands at 4 k-points) and 63 s (6 k-points, bands at 2 k-points, cell with vacuum) on 32 vCPUs (AMD EPYC).", "Together these used 4.6 vCPU-hours."]}}